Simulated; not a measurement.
{"molecule": "Se(SH)2", "what": "The cross section and rate for the ionisation of bis(sulfanyl)selenium by electrons, with its polarisability, in the gas", "formula": "H2S2Se", "ligands": {"SH": "sulfanyl"}, "about": "Each species is calculated as one molecule in vacuum, in its lowest form found. Molecules are chosen to fill series, and some have never been made.", "series": ["The ions of M(SH)2, in the gas", "The ions of Se(SH)X, in the gas", "The ions of SeX2, in the gas", "The ions of SeH₂₋ₙ(SH)ₙ, in the gas", "The ions of SeMe₂₋ₙ(SH)ₙ, in the gas", "The ions of SeCl₂₋ₙ(SH)ₙ, in the gas"], "method": {"structure": "The lowest form found of the neutral, a singlet, from starts that the learned potential OrbMol-v2 proposed. It was relaxed in ωB97X-D3(BJ), in PySCF.", "cross_section": "The binary-encounter-Bethe (BEB) model of Kim and Rudd (Phys. Rev. A 50, 3954), a formula with no fitted constant, on the binding and kinetic energies of Hartree–Fock orbitals from PySCF 2.15.1. Those are in def2-TZVP. The level with the largest share (95%) of the orbital that ωB97X-D3(BJ)'s ion lacks is moved to ωB97M-V's vertical ionisation energy, as is any that lies above that, and the others keep Hartree–Fock's energies, which are often too deep. The rates depend strongly on those levels, so they're rougher than the peak. It's the total over all the ions that a collision gives, but leaves out excitation followed by autoionisation. Orbitals of like energies are listed together. Atoms beyond Ne have that basis uncontracted, and SBKJC core potentials, after Huo and Kim (Chem. Phys. Lett. 319, 576). Ionisation from those cores is left out.", "on_G₀W₀'s_levels": "The same sum, on ωB97X-D3(BJ)'s orbitals in that basis, with their binding energies from PySCF's G₀W₀ (density-fitted, by analytic continuation), and with no level moved. Each estimates a band of the photoelectron spectrum, without spin–orbit coupling, though beyond about 20 eV a real band often breaks up into satellites. Levels that DFT puts deeper than 40 eV only keep DFT's energies, and are marked so. A level's make-up is Löwdin's, in the free atoms' orbitals.", "dipole_and_polarisability": "ωB97M-V without its VV10 term, in PySCF, with all electrons in x2c-TZVPPall and diffuse functions. The polarisability is the electronic part alone, from the dipole in small static fields."}, "checks_against_measurements": ["On 13 measured peak cross sections of main-group molecules (etchants, CO2 and halides of Si, Ga, Ge and Sn), BEB on Hartree–Fock's levels is off by a mean of 1.54 Å² (20.6%), and it misses the limits that were set beforehand (20% in values, 50% in their differences, and 85% of those with the right sign). Its mean signed error is -9.8%, and its largest is 3.71 Å². Its differences between related molecules are 38% off, and 10 of the 11 that are clearly not zero have the right sign. On those 13, BEB on G₀W₀'s levels is off by 22.7%, and misses the limits too. On 7 more (alcohols, oxides of nitrogen and C2H2), which are too few to judge, the two are off by 12.5% and 20.6%, or 16.1% and 19.5% with a rough value for SiMe4.", "The rates, and the cross sections away from the peak, aren't checked.", "On 240 measured photoelectron bands up to 20 eV, of 50 small closed-shell molecules with no metal (matched in order), G₀W₀ is off by a mean of 0.24 eV (1.6%) and at most 1.0 eV, which passes the limit of 3% that was set beforehand. On 58 measured first bands of closed shells, many with heavy atoms, G₀W₀ is off by a mean of 0.15 eV (1.3%) and at most 0.5 eV, which passes the limit of 3% that was set beforehand. Radicals' aren't checked.", "On 16 measured polarisabilities (of hydrides, halides, three metallocenes and OsO4), ωB97M-V is off by a mean of 0.31 Å³ (3.6%), which passes the limit of 6% that was set beforehand, as do its trends. It had no case like this one, so this counts as unchecked."], "vertical_ionisation_energy_eV": {"ωB97M-V": 9.37, "PBE0-D3(BJ)": 9.32, "r²SCAN-D4": 9.24, "B2GP-PLYP-D3(BJ)": 9.36, "CCSD(T)": 9.42}, "Hartree–Fock_orbitals_[binding_eV,kinetic_eV,electrons]": [[9.8, 17.9, 2, "moved to the ionisation energy"], [10.2, 19.9, 2], [10.4, 19.0, 2], [13.0, 16.2, 2], [13.5, 17.3, 2], [14.9, 18.6, 2], [16.1, 17.7, 2], [22.6, 14.7, 2], [26.5, 12.2, 2], [28.9, 9.8, 2]], "BEB_cross_section_Å²": {"10 eV": 0.133, "12 eV": 1.11, "15 eV": 2.88, "20 eV": 5.92, "30 eV": 9.5, "50 eV": 11.9, "70 eV": 12.0, "100 eV": 11.1, "200 eV": 8.24, "500 eV": 4.58, "1000 eV": 2.71}, "its_peak": {"eV": 60, "Å²": 12.1}, "BEB_rate_coefficient_for_Maxwellian_electrons_m³_per_s": {"kT = 2 eV": {"value": 5.2e-16, "with_the_methods'_highest_and_lowest_ionisation_energies": [5.1e-16, 5.4e-16]}, "kT = 3 eV": {"value": 3.8e-15, "with_the_methods'_highest_and_lowest_ionisation_energies": [3.8e-15, 3.9e-15]}, "kT = 5 eV": {"value": 2.2e-14, "with_the_methods'_highest_and_lowest_ionisation_energies": [2.2e-14, 2.2e-14]}, "kT = 10 eV": {"value": 1e-13, "with_the_methods'_highest_and_lowest_ionisation_energies": [9.9e-14, 1e-13]}}, "on_G₀W₀'s_levels": {"G₀W₀_levels_[binding_eV,kinetic_eV,electrons,make-up]": [[9.4, 18.2, 2, "82% Se 4p"], [9.8, 20.0, 2, "99% S 3p"], [10.1, 19.2, 2, "85% S 3p"], [12.4, 16.5, 2, "57% S 3p, 32% Se 4p"], [12.9, 17.3, 2, "61% S 3p, 28% Se 4p"], [14.1, 18.6, 2, "52% S 3p, 22% H 1s"], [15.2, 17.7, 2, "52% S 3p, 23% H 1s"], [20.1, 14.9, 2, "40% Se 4s, 30% S 3s"], [23.0, 12.3, 2, "72% S 3s"], [24.9, 9.9, 2, "41% S 3s, 40% Se 4s"]], "BEB_cross_section_Å²": {"10 eV": 0.157, "12 eV": 1.27, "15 eV": 3.33, "20 eV": 6.59, "30 eV": 10.6, "50 eV": 13.0, "70 eV": 13.0, "100 eV": 12.0, "200 eV": 8.84, "500 eV": 4.89, "1000 eV": 2.89}, "its_peak": {"eV": 58, "Å²": 13.1}, "BEB_rate_coefficient_for_Maxwellian_electrons_m³_per_s": {"kT = 2 eV": 6e-16, "kT = 3 eV": 4.3e-15, "kT = 5 eV": 2.5e-14, "kT = 10 eV": 1.1e-13}, "agreement": "Its first level, at 9.44 eV, is 1% above ωB97M-V's vertical ionisation energy. Its peak is 9% above that on Hartree–Fock's levels, and its rate at kT = 3 eV is 14% above theirs."}, "in_ωB97M-V": {"dipole_moment_D": 0.04, "mean_polarisability_Å³": 11.0}, "atoms_in_ωB97X-D3(BJ)_Å": "Se 0.000 0.000 0.000; S 0.148 1.390 1.671; H -0.669 0.743 2.514; S 1.519 -1.501 0.433; H 2.560 -0.866 -0.125", "run_times": ["ωB97X-D3(BJ) relaxations of a neutral species, with its vibrations, and its single points in four functionals and with spin–orbit coupling, and its ions at that structure, its Hartree–Fock orbitals and its dipole in small fields, in PySCF (5 atoms): 228 s on 4 vCPUs (AMD EPYC).", "ωB97X-D3(BJ) single points of a neutral and its cation, with the neutral's Hartree–Fock orbitals and G0W0 levels, in PySCF (5 atoms): 35 s on 4 vCPUs (AMD EPYC)."]}